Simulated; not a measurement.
{"material": "amorphous Zr₇₄B₁₇Si₉", "nominal_atomic_percent": {"B": 17.0, "Si": 9.0, "Zr": 74.0}, "how_its_cells_were_made": "The learned potential PET-MAD-S 1.6 cooled 6 melts of about 100 atoms (starting temperature 3800 to 4200 K) at 110 to 120 K/ps, with its pressure corrected to DFT's, to 45% of their starting temperature, and then to 300 K in a few ps. VASP, in r²SCAN at one k-point, without spin, then relaxed each glass's atoms and volume at 0 K. So fast a quench leaves more disorder than a real glass has, and the composition may really crystallise or unmix.", "cell": "Number 1 of 6. One cell's values scatter about the glass's.", "atoms_in_the_cell": {"B": 16, "Si": 9, "Zr": 72}, "structure": {"method": "A learned potential's quench, relaxed in r²SCAN by VASP.", "cubic_cell_side_angstrom": 12.358, "positions_angstrom": {"B": [[9.34, 10.19, 4.83], [3.31, 0.69, 3.43], [2.93, 7.66, 2.95], [12.21, 8.97, 11.11], [11.41, 3.89, 6.2], [6.73, 2.02, 4.94], [3.83, 9.77, 8.84], [0.47, 8.26, 0.19], [0.51, 3.91, 9.58], [1.61, 6.58, 3.13], [12.34, 0.15, 9.08], [7.03, 0.44, 2.22], [6.48, 8.79, 6.79], [0.9, 0.73, 7.7], [10.45, 5.47, 11.91], [9.2, 5.95, 0.7]], "Si": [[5.81, 4.12, 11.01], [1.13, 10.05, 5.36], [7.13, 6.84, 3.52], [11.36, 3.59, 2.44], [3.98, 2.98, 7.92], [8.79, 0.25, 8.0], [10.34, 5.77, 5.86], [1.25, 1.42, 0.2], [8.37, 10.11, 11.93]], "Zr": [[7.74, 7.88, 1.04], [2.88, 4.76, 9.72], [3.95, 9.94, 6.35], [10.32, 10.95, 9.88], [1.75, 1.74, 9.81], [7.76, 8.62, 9.53], [6.32, 4.45, 4.74], [4.91, 7.44, 5.08], [0.22, 3.84, 12.17], [5.62, 12.28, 4.25], [0.19, 5.14, 4.36], [11.15, 2.06, 7.94], [6.06, 10.81, 8.05], [7.78, 6.77, 6.17], [8.55, 10.77, 2.51], [7.91, 5.79, 10.98], [2.36, 8.64, 10.58], [2.84, 9.61, 0.8], [8.35, 2.26, 3.09], [11.34, 8.32, 5.88], [3.6, 5.17, 3.38], [9.44, 3.48, 0.42], [6.93, 9.45, 4.51], [1.76, 0.26, 5.33], [5.2, 7.6, 8.42], [3.64, 0.39, 1.03], [5.99, 10.96, 1.08], [10.1, 7.86, 11.51], [1.99, 7.47, 5.31], [8.81, 9.8, 7.07], [6.37, 4.65, 8.3], [2.21, 6.43, 0.84], [11.26, 11.11, 3.9], [11.33, 11.6, 6.83], [1.5, 10.77, 8.23], [8.83, 3.5, 6.33], [3.69, 5.26, 6.6], [3.47, 10.24, 3.53], [3.6, 0.32, 7.72], [5.14, 2.47, 2.63], [7.2, 12.01, 10.31], [0.07, 5.55, 7.67], [8.66, 0.21, 5.24], [6.44, 1.9, 0.2], [11.4, 1.96, 4.72], [1.78, 2.53, 2.74], [11.11, 1.41, 10.91], [9.65, 6.79, 8.36], [3.53, 3.42, 0.08], [11.89, 8.61, 8.79], [0.31, 6.37, 10.7], [4.02, 2.38, 5.23], [9.73, 8.11, 3.45], [6.44, 1.62, 7.28], [5.61, 9.27, 11.14], [3.76, 11.44, 10.61], [4.97, 1.79, 10.03], [8.78, 0.34, 0.37], [6.6, 4.95, 1.38], [1.21, 11.81, 2.26], [10.45, 4.29, 9.81], [1.44, 3.11, 6.73], [4.81, 6.59, 11.44], [11.09, 10.19, 0.79], [9.21, 5.13, 3.39], [11.17, 1.0, 1.65], [8.11, 2.52, 9.86], [2.36, 7.52, 8.14], [5.08, 7.92, 2.0], [11.56, 6.29, 1.49], [0.77, 11.31, 11.31], [0.58, 8.67, 2.84]]}}, "density": {"method": "The volume that VASP's r²SCAN gave after the learned potential's quench.", "known_error": "Against 31 measured amorphous metals it was 3% high on average, and its root-mean-square error in a change was 9%.", "g_per_cm3": 6.15}, "resistivity": {"method": "Calculated by the Kubo–Greenwood formula, in r²SCAN without spin, by our plane-wave PAW DFT code, at 500 eV on a shifted 3×3×3 mesh. The formula's delta function is broadened to a half-width of 0.1 eV at 1/e of its height. The conductivity is averaged over the axes. The structure is VASP's relaxed one, with no thermal motion, so the temperature enters only by the Fermi function. Spin–orbit coupling, localisation beyond the cell, and a real sample's impurities, voids and surfaces are left out.", "known_error": "It narrowly missed our bar on 93 measured amorphous metals with under 40% of Mn, Fe and Co. It was about 10% low on average, and the root-mean-square error of the logarithm was 26% (32% among films), against 53% for one constant. By a split made afterwards, the 71 that are based on transition metals give 21% against 28%, with 83% of clearly different pairs in the right order, where our bar is 85%. All ten that measure over 300 µΩ cm came out at 0.4 to 0.7 of that. Only one of the 93 held nitrogen, and none was a boride or phosphide of an early transition metal.", "cautions": ["Some of these results are doubtful; see the notes after them."], "at_300_k_microohm_cm": 189.0, "at_other_broadenings_microohm_cm": {"0.05 eV": 202.0, "0.2 eV": 179.0, "0.4 eV": 170.0}, "notes_on_the_results": {"cautions": ["In this cell, the program found no broadening at which the conductivity is level at 300 K.", "Among the checked alloys that were calculated at 100 to 200 µΩ cm, one constant did as well as this method (22%), so a small difference from another such alloy may not be real."]}}, "density_of_states": {"method": "Our sums over the same levels, in r²SCAN without spin, by our plane-wave PAW DFT code, each broadened by exp(−x²/s²) with s = 0.15 eV, and counting both spins.", "known_error": "It wasn't checked against measurements. A measured Sommerfeld coefficient is larger than the bare one, by the electrons' coupling to vibrations and spins.", "at_the_fermi_level_per_ev_and_atom": 0.85}, "run_times": ["r²SCAN ground state and Kubo–Greenwood sums in our DFT code (97 atoms): 263 s on 16 vCPUs (AMD EPYC)."]}